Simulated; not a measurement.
{"film": "amorphous In–Si oxide (In:Si = 5:1)", "defect": "one H in an oxygen vacancy", "series": "Single H atoms in oxygen vacancies in amorphous In–Si oxide (In:Si = 5:1), from site to site", "method": "Plane-wave PAW DFT in our DFT code, at the one k-point (¼, ¼, ¼) and at the film's own fixed lattice. r²SCAN found the structures, with the middle of a smooth cutoff at 330 eV in the searches and then at 540 eV. HSE06, DD-PBE0 and HISS are single points at those structures, at 510 eV. DD-PBE0 has 1/ε∞ = 0.274 of exact exchange, by the film's calculated ε∞, and HISS is a double range-separated hybrid. An even number of electrons was relaxed without spin, and then tested for a lower magnetic state in r²SCAN, but in the hybrids only at saddles with a narrow gap. \"HSE06, relaxed\" is no single point, but has each structure converged again in HSE06. At each charge DFT relaxed starting structures about the site, and for a full shell that stayed there a learned potential proposed more. The lowest form at the site was taken, which needn't be the lowest in the cell. Where hops were searched, it then settled, step by step, into any lower minimum that it reaches with its electrons kept, either over less than 0.2 eV or, if that minimum is no hop away, by a way no higher than its lowest hop. Values are for the settled form unless they say otherwise. Only forms with the H on metal were searched, and a hydroxyl beside trapped electrons may lie lower, as one did by 1.1 eV in r²SCAN in a cell of amorphous SnO₂. Further electrons count as the defect's if a metal within 4.2 Å of the H has a good share of them, so their trap may be a new bond beside it. Some starts at −1 moved metals, an O or the H by 1 to 3 Å to make room for one, and how fast such a form arises is unknown. The learned potential followed up only the first round of those starts, and only where that gave a new or lower form. A formation energy has the Fermi level at the conduction edge, counts O from ½O₂ and H from ½H₂ at rest, and has Kumagai and Oba's correction for a charge's images. A level (q/q′) is the Fermi level at which those charges tie. Levels are counted from the same method's conduction edge in the perfect cell, with its atoms at rest, so a negative one is in the gap and a positive one in the band. That edge is at Γ, from a 2×2×2 mesh. Electrons that spread over more than a quarter of the atoms are the band's, and give no value. Atoms' shares and charges, lengths and harmonic wavenumbers are r²SCAN's. A free energy adds the ideal gas and three modes for each atom that comes or goes, and no other change in the film's vibrations or edges. To see whether the glass itself had relaxed, each full shell's form was undone, with any missing O put back in the best of up to 25 holes. A form one hop away wasn't, and may include such a gain. It's the end of one of the lowest few hops, and others may end lower. A metal counts as bonded to O and to H within 2.65 and 2.45 Å for In and 2.15 and 1.95 Å for Si. A bond to O is broken or made if it passes that by 0.15 Å on both sides. Coordinates are in Å from the O, the vacant site, the H or the middle of two H.", "film's_making": "The film is modelled by 6 cubic and periodic cells of 155 atoms, with no surface and no hydrogen of their own. They're fully oxidised (In at +3, Si at +4), so no cation dopes them, and they have no carriers. A learned potential cooled each from a melt, at 30 K/ps from 1,900 to 700 K, at no pressure. Its cations began mixed at random, and cells so small can't show whether they would separate. r²SCAN relaxed the cells to zero pressure, though a cube keeps a shear stress, mostly of 1 to 2 GPa, and aged them: it put a vacancy (neutral, and +2) or a proton at each O, or a hydride beside each metal atom, relaxed, undid that and relaxed again, and kept forms that were over 0.04 eV lower with no O–O or metal–metal bond. A wider search can still find lower ones. A sputtered or ALD film isn't made so, and its structure may differ.", "known_errors": "A random sample of defects was repeated, across some tens of amorphous oxides of In or Sn with various other cations. At the same structures, 34 r²SCAN levels differed in VASP by 0.03 eV, and 70 formation energies by 0.05 (root mean squares; 2 and 4% of the gap). From each method's conduction edge, 136 levels lay on average 0.53 eV higher in r²SCAN than in the RPA with G₀W₀'s edge, and 0.38 higher in HSE06 (20 and 14% of G₀W₀'s gap). DD-PBE0's and HISS's differed from the RPA's by 2 and 4% of it (root mean squares), though their gaps are 19 and 23% wider. None of those was a one-electron level, or that of a hydroxyl's own search. The following tests are of the same methods in amorphous In–Ga–Zn oxides, and not in this film. At 34 sites r²SCAN's search was repeated with twice the effort and another seed. Of their 60 forms, 49 kept their energy within 0.05 eV. Seven came out lower, by up to 0.4 eV (about 30% of r²SCAN's gap), and four higher, by up to 0.75. Forms in five compositions were relaxed again in cells eight times as large, in r²SCAN at the lower cutoff and with no new search. Some bare vacancies then gave their electrons to the band, and fell by 0.4 to 1.5 eV (30% of r²SCAN's gap or more), so the small cell can hold forms that a film wouldn't. They were all three neutral ones whose filled level lay within 0.3 eV of the conduction edge, three of 13 from there to 0.7, and seven of nine at +1 within 0.6, but none of 13 deeper forms. With electrons kept at the defect, 39 levels moved by 0.05 eV (root mean square; 4% of that gap), and 81 formation energies by 0.06, but 20 others, in which more than five atoms move over 0.5 Å, by 0.18 (15%). Those tests were made before starts that rearrange the film were added at −1. With about twice the starts, that form's energy then stayed within 0.05 eV at 11 of 16 sites, fell at two, by up to 0.7 eV (about half of r²SCAN's gap), and rose at three, by up to 0.5. In cells eight times as large, 20 forms with two electrons trapped beside one H were relaxed again too. Five of the nine whose filled level lay over r²SCAN's conduction edge or within 0.3 eV of it gave them to the band, but none of 11 deeper ones. With their electrons kept, their levels moved by 0.05 eV (root mean square; 3% of r²SCAN's gap).", "lab_check": "Nothing that this method gives for defects in this film has been checked against measurements. Against six measured amorphous oxides with Sn or Mg, HSE06's gaps were on average 31% too narrow, and HISS's and DD-PBE0's 12 and 15% off (root mean squares). What follows is of the same method in oxides of In, Ga and Zn alone. We found no measured thermodynamic level or formation energy of this defect in an amorphous film, so those and their trends with composition are unchecked. In crystalline ZnO, r²SCAN makes H on an O site a shallow donor, as is observed. Five of hydrogen's harmonic wavenumbers in crystalline ZnO and In₂O₃ were 5.3% from measured ones in r²SCAN (root mean square, with the stretches' anharmonicity taken out), which just misses our bar of 5%. This defect's two were 8% low and 5% high. HSE06's gap of amorphous InGaZnO₄ is 21% under measured ones, and DD-PBE0's and HISS's are 8 to 9% over.", "cell": {"atoms": "In50 Si10 O95", "side_Å": 12.71, "film's_density_g/cm³": 6.14}, "site": "cell 2, site 80 (In2Si), an O that was chosen at random, apart from its cell's others", "that_O_in_the_perfect_film": {"its_metals_(and_how_many_O_each_has)": "Si at 1.63 Å (4 O), In at 2.10 Å (5 O), In at 2.12 Å (5 O)", "Bader_charge_e": -1.5, "electron's_potential_energy_over_the_mean_at_O_eV": -0.66, "atoms_within_3.5_Å_xyz": "O 0.00 0.00 0.00; Si 1.53 0.06 -0.56; In -0.67 1.46 1.36; In -0.97 -1.85 0.37; O 1.69 1.51 -1.32; O 1.63 -1.12 -1.73; O 2.54 -0.26 0.64; O -1.17 2.49 -0.63; O -2.00 -1.47 -1.41; O 0.22 -0.03 2.86; O -2.01 -0.86 1.96; O 0.65 -3.08 0.91; O -0.08 0.03 -3.30; In -0.11 2.07 -2.60; O 0.53 3.09 1.40"}, "cell's_gap_eV": {"r²SCAN": 1.44, "HSE06": 2.38, "DD-PBE0": 3.3, "HISS": 3.27, "HSE06, relaxed": 2.4}, "calculated_static_permittivity_in_the_correction": 13.7, "charges": [{"charge": "+1", "starting_structures": "28", "hydrogen_is": "H on metal", "hydrogen": [{"nearest_O_Å": 2.689, "its_metals": "In at 1.84 Å (4 O), In at 1.90 Å (4 O)", "Bader_charge_e": -0.41}], "from_the_chosen_site_Å": 0.25, "film's_change": {"furthest_move": "O by 1.37 Å", "move_over_0.5_Å": "1 O and 1 Si", "bonds_made": "1 Si–O"}, "atoms_within_3.5_Å_xyz": "H 0.00 0.00 0.00; In -0.40 1.43 1.08; In -0.73 -1.74 0.21; O 2.61 -0.27 0.58; O 0.45 -0.01 2.66; O 1.72 1.63 -1.30; O -1.80 -1.34 -1.54; Si 2.56 0.24 -0.95; O -1.83 -0.88 1.88; O -0.99 2.48 -0.81; O 1.96 -0.98 -1.90; O 0.82 -3.03 0.74; Si -0.86 -0.80 3.21; In 0.09 2.05 -2.74; O 0.16 0.02 -3.44; O 0.64 3.19 1.26", "H's_wavenumbers_cm⁻¹": [1485, 1067, 652], "formation_energy_eV": {"r²SCAN": 3.5, "HSE06": 3.42, "DD-PBE0": 3.83, "HISS": 4.06, "HSE06, relaxed": 3.44}, "of_which_the_images'_correction_in_r²SCAN_eV": 0.06, "a_lower_form_one_hop_away": {"hop": "from H on metal to a hydroxyl", "barrier_in_r²SCAN_eV": 1.67, "formation_energy_eV": {"r²SCAN": 3.24, "HSE06": 3.09, "DD-PBE0": 3.54, "HISS": 3.96, "HSE06, relaxed": 3.12}}, "to_add_for_a_free_energy_eV": {"for its H, against 0.05 bar of H₂": {"100 °C": 0.31}, "note": "Those two gases can't be in equilibrium together. In H₂, water sets a far lower potential for O, which wasn't calculated."}}, {"charge": "0", "starting_structures": "6, of which 5 gave electrons to the conduction band", "hydrogen_is": "H on metal", "hydrogen": [{"nearest_O_Å": 2.44, "its_metals": "Si at 1.51 Å (3 O), In at 2.24 Å (5 O), In at 2.28 Å (5 O)", "Bader_charge_e": -0.73}], "trapped_electrons": {"of_the_highest_filled_level": "Si with 3 O has 20% (and gains 0.50 e), In with 4 O has 16% (and gains 0.31 e)", "closest_of_those_metals": "Si–In at 2.72 Å, against 3.22 in the perfect film"}, "from_the_chosen_site_Å": 0.27, "film's_change": {"furthest_move": "O by 1.32 Å", "move_over_0.5_Å": "7 O, 1 Si and 1 In", "bonds_broken": "4 In–O and 1 Si–O", "bonds_made": "6 In–O"}, "trapped_electrons'_Kohn–Sham_level_eV": {"r²SCAN": -0.45, "HSE06": -1.08, "DD-PBE0": -1.94, "HISS": -1.77, "HSE06, relaxed": -1.18}, "formation_energy_eV": {"r²SCAN": 7.18, "HSE06": 7.25, "DD-PBE0": 7.32, "HISS": 7.8, "HSE06, relaxed": 7.24}}, {"charge": "−1", "starting_structures": "60, of which 46 gave electrons to the conduction band and 2 went to another place or bonding", "hydrogen_is": "H on metal", "hydrogen": [{"nearest_O_Å": 2.385, "its_metals": "In at 1.77 Å (4 O), Si at 1.81 Å (3 O)", "Bader_charge_e": -0.47}], "trapped_electrons": {"of_the_highest_filled_level": "In with 4 O has 18% (and gains 0.56 e), Si with 3 O has 13% (and gains 0.77 e)", "closest_of_those_metals": "In–Si at 2.66 Å, against 3.28 in the perfect film"}, "from_the_chosen_site_Å": 1.2, "film's_change": {"furthest_move": "In by 0.89 Å", "move_over_0.5_Å": "1 In", "bonds_broken": "1 In–O", "bonds_made": "1 In–O"}, "atoms_within_3.5_Å_xyz": "H 0.00 0.00 0.00; In -0.63 0.80 1.44; Si 1.01 -0.93 -1.18; O 1.22 0.53 -1.98; O 2.13 -1.26 -0.04; O 0.01 -1.12 2.39; O 0.21 2.57 0.67; O -1.53 1.64 -1.48; In -1.01 -2.51 -0.52; O 2.68 1.39 0.30; O -2.22 -1.84 1.23; O -2.64 1.09 1.58; Si 1.82 2.70 0.68; O 1.37 -2.00 -2.50", "H's_wavenumbers_cm⁻¹": [1620, 826, 598], "trapped_electrons'_Kohn–Sham_level_eV": {"r²SCAN": 0.31, "HSE06": -0.16, "DD-PBE0": -0.97, "HISS": -0.63, "HSE06, relaxed": -0.47}, "formation_energy_eV": {"r²SCAN": 6.51, "HSE06": 6.19, "DD-PBE0": 5.86, "HISS": 6.3, "HSE06, relaxed": 6.1}, "of_which_the_images'_correction_in_r²SCAN_eV": 0.12, "to_add_for_a_free_energy_eV": {"for its H, against 0.05 bar of H₂": {"100 °C": 0.3}, "note": "Those two gases can't be in equilibrium together. In H₂, water sets a far lower potential for O, which wasn't calculated."}}], "level_(+1/−1)_from_the_conduction_edge_eV": {"r²SCAN": 1.5, "HSE06": 1.38, "DD-PBE0": 1.01, "HISS": 1.12, "HSE06, relaxed": 1.33}, "that_level_with_the_lower_forms_one_hop_away_eV": {"r²SCAN": 1.63, "HSE06": 1.55, "DD-PBE0": 1.16, "HISS": 1.17, "HSE06, relaxed": 1.49}, "stable_charge_at_the_conduction_edge,_before_any_hop": {"r²SCAN": "+1", "HSE06": "+1", "DD-PBE0": "+1", "HISS": "+1", "HSE06, relaxed": "+1"}, "those_methods_agree_on_it": true, "formation_energy_of_this_site's_vacancy_with_no_H,_before_any_settling_elsewhere,_by_charge_eV": {"+2": {"r²SCAN": 2.57, "HSE06": 2.71, "DD-PBE0": 3.55, "HISS": 3.82, "HSE06, relaxed": 2.8}, "0": {"r²SCAN": 4.75, "HSE06": 4.59, "DD-PBE0": 4.66, "HISS": 5.11, "HSE06, relaxed": 4.58}}, "energy_of_filling_it_from_H₂,_for_each_H,_with_electrons_at_the_conduction_edge_eV": {"from charge 0 to +1": {"r²SCAN": -1.25, "HSE06": -1.17, "DD-PBE0": -0.82, "HISS": -1.05, "HSE06, relaxed": -1.14}, "from charge +2 to +1": {"r²SCAN": 0.93, "HSE06": 0.7, "DD-PBE0": 0.29, "HISS": 0.24, "HSE06, relaxed": 0.64}}, "notes": ["At charge 0, in r²SCAN, the highest filled level lies over the conduction edge or within 0.6 eV of it, so in a larger cell the band may take its electrons.", "At charge 0, the program warns of unconfirmed_state in relaxed HSE06.", "At charge 0, the form given is a separate and much higher structure, and not the lowest charge's form with one electron fewer, so no level is taken from it.", "At charge −1, in r²SCAN and HSE06, the highest filled level lies over the conduction edge or within 0.3 eV of it, so in a larger cell the band may take its electrons.", "At charge −1, the film doesn't go back once the defect is undone, but in r²SCAN stays 0.07 eV over where it began."], "note_on_the_runs": "A run of rough relaxations has up to four, with the time of all and the steps of the longest.", "run_times": ["rough r²SCAN relaxations of a search, in our DFT code, 46 runs (155 atoms): 75 to 2,814 s each on 4 vCPUs (AMD EPYC, Intel Xeon).", "relaxations with a learned potential, and not DFT, 2 runs (155 atoms): 7 to 8 s each on one shared H100.", "r²SCAN relaxation and single point, in our DFT code, 5 runs (155 atoms): 152 to 604 s each on 8 vCPUs (AMD EPYC, Intel Xeon).", "single points in HSE06, DD-PBE0, HISS, with the search for lower states, in our DFT code, 4 runs (155 atoms): 40 to 169 s each on one H100.", "HSE06 relaxation and single point, in our DFT code, 4 runs (155 atoms): 22 to 67 s each on one H100.", "r²SCAN force constants by finite differences, in our DFT code, 3 runs (155 atoms): 151 to 203 s each on 8 vCPUs (AMD EPYC).", "the molecule O₂ in each method, in our DFT code (2 atoms): 195 s on 8 vCPUs (AMD EPYC).", "the molecule H₂ in each method, in our DFT code (2 atoms): 158 s on 8 vCPUs (AMD EPYC).", "single points in r²SCAN, HSE06, DD-PBE0, HISS, with the search for lower states, in our DFT code (155 atoms): 157 s on one H100.", "single points in HSE06, with the search for lower states, in our DFT code (155 atoms): 50 s on one H100."]}